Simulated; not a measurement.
{"formula": "Ni3CuGe", "space_group": "Cmcm", "property": "Bader charges", "method": {"name": "r²SCAN, with Bader's analysis of the density", "program": "our DFT code", "known_error": "In our tests on over 100 crystals, our DFT code's and VASP's mean charges of an element differed by 0.01 e in the median, and by about 0.3 e at most, in perchlorates, where our DFT code's match a calculation with all the electrons."}, "notes": ["A Bader charge is not an oxidation state: in a salt it's usually smaller, and in an alloy it also counts how the atoms share the space.", "Our own script averages the atoms' charges, and gives any maximum of the density on a bond between two like atoms of a non-metal or metalloid to those atoms.", "Electrons between the atoms, as in an electride, count as an atom's unless the density has a maximum there."], "structure": {"cell": {"a": 3.662, "b": 16.573, "c": 3.674}, "sites": [["Ni", "4c", 0, 0.05, 0.25], ["Ni", "4c", 0, 0.2503, 0.25], ["Ni", "4c", 0, 0.4501, 0.25], ["Cu", "4c", 0, 0.648, 0.25], ["Ge", "4c", 0, 0.8509, 0.25]], "relaxed_in": "r²SCAN", "starting_structure": "a calculated one from the Alexandria database"}, "values": {"mean_charges_e": {"Ni": -0.07, "Cu": 0.06, "Ge": 0.14}, "mean_basin_volumes_Å3": {"Ni": 10.9, "Cu": 10.4, "Ge": 12.8}}, "ground_state": {"method": "r²SCAN", "program": "our DFT code", "energy_above_hull_meV_per_atom": 73, "magnetic_order": "none"}, "run_times": {"this_property": ["Our DFT code, r²SCAN single point with Bader charges (10 atoms, 800 k-points): 95 s on 4 vCPUs (Intel Xeon)."]}}